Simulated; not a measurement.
{"material": "amorphous Ta₀.₆Dy₀.₄O₂.₁ on 4H-SiC", "family": "amorphous insulators on GaN and silicon carbide", "design": {"channel": "4H-SiC", "host": "Ta", "guest": "Dy", "share": 0.4, "nitrogen": 0}, "what": "band alignment of amorphous Ta₀.₆Dy₀.₄O₂.₁ on 4H-SiC(0001)", "method": "The line-up is the mean of 10 stacks in r²SCAN, and the insulator's edges are the median of 6 vibrating cells in dielectric-dependent PBE0. All were quenched with the learned potential PET-MAD. The channel's edges are HSE06's, with spin–orbit coupling. The code is our DFT code, but for the channel's lattice and spin–orbit shift and the permittivity, which are VASP's. The interfaces are abrupt, with no interlayer. A stack has a gap if r²SCAN gives it over 0.3 eV at its one k-point. The others are averaged in, and the barriers are unsound if they are the majority. The optical permittivity is from r²SCAN in VASP.", "check_against_measurements": {"summary": "Barriers for holes were compared with 18 photoemission values from three groups, mostly of simple oxides on GaN. A change of insulator within one group's values was 0.63 eV off, against 1.03 eV for predicting no change, but among the metal oxides alone it was hardly better than predicting no change. Barriers for electrons failed the same check (1.6 eV off, no better than no change), and oxynitrides, the interface's own dipole and the other properties are unchecked.", "properties": {"barrier for holes": {"bar": "missed, with an error in a change of 0.63 eV, where 0.5 was allowed and predicting no change gives 1.03", "least_change_taken_as_resolved": "0.65 eV"}}, "failed": {"barrier for electrons": "an error in a change of 1.63 eV, against a bar of 0.50 and 1.60 for predicting no change"}}, "known_limit": "Against 12 measured cases on GaN and SiC, ten of this method's conduction edges were within about 0.8 eV, as often high as low. MgO's was about 3 eV too low, and that of an oxide of Al and Ti 1.5 eV too high. So a change in the barrier for electrons between insulators was no better than predicting none. Where our DFT code holds a lanthanide's 4f shell in the core, it uses pslibrary's PAW files with an added f projector. That projector was set by agreement with VASP, so a repeat in VASP isn't wholly independent.", "caveats": ["The learned potential treated Dy as Y. DFT has Dy with its 4f shell in the core, so the edges leave out any 4f levels.", "By our own rule, a cell is partly crystallised if its cations' strongest Bragg peak is over half a perfect crystal's. Glassy ones have 0.15 to 0.4 of it, and some lie between.", "The hybrid's gaps of these glasses can miss those of real films by about 2 eV either way. Silica's is 9.9 eV against a measured 8.9 (Afanas'ev and Stesmans, 2000), and MgO's barriers on GaN are 2.3 eV for holes and 0.1 for electrons, against a measured 1.2 and 2.8 (Supardan and colleagues, 2019)."], "percent_of_stacks_with_a_gap": 100.0, "channel_gap_ev": 3.137, "values": {"electron_barrier_ev": 0.261, "hole_barrier_ev": 2.558, "insulator_gap_ev": 5.956, "density_g_cm3": 7.64, "optical_permittivity": 3.788}, "standard_errors_of_sampling": {"electron_barrier_ev": 0.071, "hole_barrier_ev": 0.103, "insulator_gap_ev": 0.095, "density_g_cm3": 0.15, "optical_permittivity": 0.102}, "partly_crystallised_but_counted_with_the_rest": {"stacks": "0 of 10", "cells_of_the_glass": "0 of 6"}, "definitions": "The barrier for holes is the channel's valence edge less the insulator's, and that for electrons is the insulator's conduction edge less the channel's. By our own rule, the glass's valence edge passes over one filled level for every 20 anions, which in oxides usually puts it 0.2 to 0.7 eV under the highest, and with nitrogen can put it further. Its conduction edge passes over up to as many empty levels that are spread over fewer than ten atoms.", "run_times": ["r²SCAN and HSE06 on the channel's crystal in our DFT code (8 atoms): 8 s on 16 vCPUs (Intel Xeon).", "melt, quench and vibrations of the glass with PET-MAD, 6 runs (93 atoms): 1,343 to 2,155 s each on 4 vCPUs (AMD EPYC).", "r²SCAN relaxation of the glass in our DFT code, 6 runs (93 atoms): 147 to 464 s each on 16 vCPUs (AMD EPYC, Intel Xeon).", "levels of the glass in our DFT code, once with HSE06 and twice with dielectric-dependent PBE0, 6 runs (93 atoms): 203 to 456 s each on 16 vCPUs (AMD EPYC, Intel Xeon).", "melt and quench of the insulator on the channel with PET-MAD, 10 runs (273 atoms): 717 to 4,980 s each on 16 vCPUs (AMD EPYC, Intel Xeon).", "r²SCAN relaxation of the stack in our DFT code, 10 runs (369 atoms): 202 to 320 s each on 16 vCPUs (AMD EPYC)."]}